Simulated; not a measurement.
{"material": "amorphous SiO₂/largely crystalline HfO₂ with an oxide layer of 75% Be and 25% Sr", "family": "dipole layers between amorphous silica and largely crystalline hafnia", "design": {"dopant": "Be", "codopant": "Sr", "share": 25}, "added_cations_1e14_per_cm2": {"Be": 5.44, "Sr": 1.81}, "method": "Learned potentials made this structure. NEP89 quenched the two films, and PET-MAD relaxed them, and then, with every mass set to 25 u, melted the middle of the stack at 5000 K, held it at 3200 K for 4.5 ps, cooled it to 1400 K in 9 ps and then to 100 K, and relaxed it. r²SCAN at 500 eV (PAW, Γ point, dipole correction) then relaxed it for up to 12 steps, towards 0.12 eV/Å. Atoms tagged 0 stayed where the potentials put them, and those tagged 2 moved as one body. The undoped stacks' and crystalline oxides' values were calculated beforehand in the DFT code, with the same PAW files. A threshold shift is the vacuum step of a blank, which is the same stack with a layer of HfO₂, less this stack's.", "check_against_measurements": "This method missed its check: for six elements, differences between mean shifts were 0.32 V off, where 0.25 was allowed and predicting no change gives 0.44. That supports a large change's direction, and not its size. The other quantities are unchecked. No measured shift was compared for Be. Measured with Sr alone, in other stacks: the most negative of five caps of unknown dose (Kirsch et al., Applied Physics Letters, 2008), whose shifts were 0.25 to 0.6 V in size (Sivasubramani et al., VLSI Symposium 2007).", "limits": "There is no silicon channel, gate metal or fixed charge, and the layer was put at the interface by hand. The potentials have no explicit long-range electrostatics. PET-MAD's energies favour large dipoles more than r²SCAN's do, so it probably exaggerates differences between layers. The slab's free faces can set its gap. The melt's height is fixed by an assumed volume for each oxide, which the added thickness mostly repeats.", "note": "This is one small glass. Its step scatters from glass to glass by 0.6 to 1.2 V, depending on the layer, so only the mean of many is a prediction. A state's shares are as the DFT code divides it among the atoms, and another division would give other shares.", "zero_of_the_shifts": "The blank only adds HfO₂ to HfO₂, which should shift nothing, yet its vacuum step lies 0.26 ± 0.05 V from that of the stack with no layer, for an unknown cause. So the zero of these shifts is unsure by about that much, and those from the blank were mostly more negative than the measured ones.", "threshold_shift_of_all_cells_V": {"mean": -0.321, "standard_error": 0.072, "cells": 128, "mean_from_the_stack_with_no_layer": -0.056}, "r2SCAN": {"vacuum_step_hafnia_less_silica_eV": -2.089, "slab_gap_eV": 4.161, "highest_filled_state_shares": {"Si": 0.03, "O": 0.95, "Hf": 0.0, "Be": 0.02, "Sr": 0.0}, "lowest_empty_state_shares": {"Si": 0.0, "O": 0.39, "Hf": 0.6, "Be": 0.0, "Sr": 0.0}, "threshold_shift_V": 0.581, "largest_force_left_eV_per_angstrom": 0.087, "dopants": {"Be": {"effective_coordination_number": 3.12, "oxygen_bond_angstrom": 1.566, "share_of_its_oxygens_on_Si": 0.44, "share_of_its_oxygens_on_Hf": 0.61}, "Sr": {"effective_coordination_number": 5.66, "oxygen_bond_angstrom": 2.574, "share_of_its_oxygens_on_Si": 0.31, "share_of_its_oxygens_on_Hf": 0.77}}, "Si_O_Si_bridges": 40, "oxygens_on_one_Si": 16, "O_O_bonds": 0}, "structure_from_the_learned_potentials": {"cell_angstrom": [10.5, 10.5, 28.0], "elements": "Si O O O O O O Si O Si O O Si O Si Si O O O O O O O Si O Si Si Si O Si O O Si O Si O O O Si Si O O O O O O Si Si O O O O O O Si Si O O O O O Si Si O O O O Si O Si O Si O Hf Hf O Hf Hf Hf O O Hf Hf O O Hf Hf O Hf O O O O O O O Hf O Hf Hf O O O Hf O O O O O O Hf O O Hf O O O Hf O O O Hf O O O Hf O Hf O O O O O O O Hf Hf O Hf Hf O O O O O O Be Be O Be Be Sr Be O O Sr O O O Be", "tags": "0001010101010001011001101010100111000001011010011110001100101100101111101222212122212212112121222111122122112211111112222221122111212121122121111111111111111111", "positions_angstrom": [[4.192, 7.309, 6.228], [10.113, 2.678, 6.904], [5.676, 0.878, 5.106], [4.395, 5.242, 12.237], [7.445, 2.252, 6.612], [4.437, 0.029, 11.645], [2.158, 2.069, 6.382], [5.741, 9.818, 11.09], [2.629, 6.923, 6.0], [10.306, 1.752, 11.382], [1.363, 6.406, 8.329], [2.321, 5.771, 10.681], [7.486, 5.762, 8.562], [6.693, 7.176, 8.449], [5.198, 10.013, 5.925], [8.309, 0.33, 9.74], [8.448, 8.192, 6.362], [7.745, 5.046, 9.985], [8.877, 8.225, 11.837], [10.499, 6.681, 5.961], [5.989, 3.708, 5.238], [3.524, 3.42, 10.35], [0.528, 7.764, 10.268], [3.377, 1.341, 7.178], [1.134, 7.887, 14.821], [1.363, 6.176, 6.701], [1.38, 9.232, 13.932], [5.959, 2.256, 5.988], [6.807, 0.376, 10.403], [1.162, 3.162, 7.064], [6.44, 9.789, 6.946], [8.694, 4.752, 12.405], [1.006, 6.254, 9.87], [1.335, 1.821, 10.769], [8.837, 1.728, 7.209], [5.156, 6.067, 5.869], [8.263, 9.516, 8.764], [6.666, 4.734, 7.608], [5.213, 7.354, 9.066], [3.176, 4.434, 15.632], [4.788, 8.552, 5.322], [4.811, 7.875, 14.5], [4.741, 5.925, 9.745], [4.737, 2.256, 7.088], [9.49, 0.397, 10.863], [1.644, 3.34, 8.62], [6.424, 5.077, 6.014], [7.703, 8.313, 12.954], [8.282, 8.713, 14.416], [0.704, 10.433, 14.747], [9.38, 2.952, 10.792], [8.926, 6.031, 7.879], [8.643, 1.626, 8.816], [3.774, 10.405, 6.594], [1.319, 0.832, 15.95], [9.034, 4.524, 10.873], [4.245, 7.67, 7.826], [7.83, 5.786, 5.514], [5.325, 8.558, 10.14], [1.404, 4.589, 6.378], [0.352, 6.627, 12.547], [10.466, 7.994, 11.746], [8.938, 6.659, 6.368], [8.978, 0.225, 6.596], [8.796, 6.778, 17.496], [2.813, 1.052, 8.676], [10.316, 5.247, 10.219], [2.392, 2.366, 9.675], [0.757, 9.205, 12.463], [3.758, 5.038, 10.733], [7.046, 6.809, 12.985], [8.029, 9.513, 7.154], [4.73, 0.994, 14.087], [9.51, 1.536, 22.467], [4.263, 9.369, 21.366], [0.764, 7.93, 22.891], [6.012, 1.534, 22.468], [8.076, 8.439, 16.375], [9.51, 6.785, 22.466], [7.434, 1.487, 18.348], [2.512, 8.253, 21.074], [7.76, 9.372, 21.37], [2.512, 6.782, 22.463], [4.159, 9.541, 19.169], [0.758, 5.49, 22.833], [0.762, 4.119, 21.365], [9.464, 5.264, 18.703], [7.756, 5.492, 22.84], [2.424, 8.856, 18.246], [1.607, 7.027, 18.087], [7.763, 2.684, 22.893], [2.971, 9.569, 13.855], [6.012, 3.005, 21.078], [3.485, 8.638, 16.502], [7.763, 7.933, 22.894], [4.261, 7.93, 22.892], [7.76, 4.122, 21.368], [0.699, 9.313, 19.32], [5.297, 6.08, 13.793], [6.014, 10.459, 18.713], [6.74, 6.921, 15.751], [2.512, 3.002, 21.073], [4.26, 2.681, 22.892], [5.043, 7.299, 16.766], [7.757, 0.243, 22.842], [9.5, 0.283, 20.882], [0.198, 2.006, 15.817], [4.175, 5.759, 15.635], [0.764, 2.681, 22.891], [2.507, 0.278, 20.881], [2.576, 5.477, 18.731], [4.23, 6.798, 18.63], [6.751, 4.719, 14.306], [8.816, 2.124, 16.814], [4.892, 1.646, 18.382], [6.175, 5.451, 17.801], [8.447, 1.755, 14.882], [0.762, 9.369, 21.365], [9.51, 8.257, 21.078], [6.007, 0.282, 20.882], [0.758, 0.24, 22.835], [4.262, 4.12, 21.365], [2.508, 5.528, 20.88], [7.788, 9.538, 19.306], [1.449, 10.425, 17.308], [6.012, 6.782, 22.467], [6.006, 5.531, 20.88], [7.59, 5.14, 16.189], [8.978, 10.145, 16.902], [6.261, 9.012, 17.17], [4.262, 0.239, 22.838], [0.795, 4.48, 19.206], [6.013, 8.255, 21.078], [4.422, 4.297, 19.29], [9.499, 5.532, 20.881], [6.161, 3.194, 18.401], [9.622, 10.44, 18.792], [9.511, 3.006, 21.078], [2.512, 1.533, 22.465], [0.432, 6.104, 14.375], [4.261, 5.488, 22.836], [9.014, 5.82, 14.787], [7.865, 4.169, 19.286], [10.161, 1.741, 18.392], [10.378, 1.85, 12.959], [2.763, 4.183, 17.193], [7.995, 5.522, 13.479], [4.058, 0.072, 13.109], [1.824, 4.816, 14.822], [5.355, 5.715, 19.164], [3.874, 1.884, 14.94], [6.588, 2.349, 13.528], [9.907, 1.677, 14.365], [6.577, 9.317, 12.416], [4.124, 3.388, 14.885], [2.435, 1.992, 18.566], [6.909, 3.23, 16.567], [9.272, 4.168, 17.029], [2.77, 1.464, 15.889], [3.744, 8.81, 14.963]]}, "structure_after_r2SCAN": {"cell_angstrom": [10.5, 10.5, 28.0], "elements": "Si O O O O O O Si O Si O O Si O Si Si O O O O O O O Si O Si Si Si O Si O O Si O Si O O O Si Si O O O O O O Si Si O O O O O O Si Si O O O O O Si Si O O O O Si O Si O Si O Hf Hf O Hf Hf Hf O O Hf Hf O O Hf Hf O Hf O O O O O O O Hf O Hf Hf O O O Hf O O O O O O Hf O O Hf O O O Hf O O O Hf O O O Hf O Hf O O O O O O O Hf Hf O Hf Hf O O O O O O Be Be O Be Be Sr Be O O Sr O O O Be", "tags": "0001010101010001011001101010100111000001011010011110001100101100101111101222212122212212112121222111122122112211111112222221122111212121122121111111111111111111", "positions_angstrom": [[4.192, 7.309, 6.228], [10.113, 2.678, 6.904], [5.676, 0.878, 5.106], [4.361, 5.241, 12.228], [7.445, 2.252, 6.612], [4.442, 0.087, 11.664], [2.158, 2.069, 6.382], [5.72, 9.827, 11.095], [2.629, 6.923, 6.0], [10.299, 1.724, 11.386], [1.363, 6.406, 8.329], [2.298, 5.812, 10.686], [7.486, 5.762, 8.562], [6.693, 7.176, 8.449], [5.198, 10.013, 5.925], [8.308, 0.326, 9.738], [8.448, 8.192, 6.362], [7.743, 5.036, 9.986], [8.81, 8.284, 11.832], [10.499, 6.681, 5.961], [5.989, 3.708, 5.238], [3.5, 3.436, 10.347], [0.425, 7.745, 10.216], [3.377, 1.341, 7.178], [1.148, 7.684, 14.709], [1.363, 6.176, 6.701], [1.344, 9.09, 13.902], [5.959, 2.256, 5.988], [6.814, 0.36, 10.42], [1.162, 3.162, 7.064], [6.44, 9.789, 6.946], [8.693, 4.75, 12.412], [0.97, 6.244, 9.858], [1.327, 1.817, 10.771], [8.837, 1.728, 7.209], [5.156, 6.067, 5.869], [8.263, 9.516, 8.764], [6.666, 4.734, 7.608], [5.213, 7.354, 9.066], [3.093, 4.373, 15.562], [4.788, 8.552, 5.322], [4.761, 7.883, 14.552], [4.729, 5.931, 9.744], [4.737, 2.256, 7.088], [9.501, 0.374, 10.844], [1.644, 3.34, 8.62], [6.424, 5.077, 6.014], [7.652, 8.318, 12.965], [8.194, 8.702, 14.443], [0.626, 10.201, 14.789], [9.364, 2.926, 10.822], [8.926, 6.031, 7.879], [8.643, 1.626, 8.816], [3.774, 10.405, 6.594], [1.154, 0.707, 15.922], [9.028, 4.502, 10.876], [4.245, 7.67, 7.826], [7.83, 5.786, 5.514], [5.299, 8.567, 10.143], [1.404, 4.589, 6.378], [0.219, 6.587, 12.464], [10.383, 7.982, 11.699], [8.938, 6.659, 6.368], [8.978, 0.225, 6.596], [8.648, 6.735, 17.507], [2.813, 1.052, 8.676], [10.32, 5.188, 10.196], [2.381, 2.362, 9.674], [0.734, 9.137, 12.428], [3.726, 5.055, 10.718], [7.027, 6.802, 12.986], [8.029, 9.513, 7.154], [4.629, 0.837, 14.215], [9.348, 1.508, 22.456], [4.1, 9.341, 21.355], [0.602, 7.902, 22.879], [5.849, 1.506, 22.456], [7.935, 8.398, 16.391], [9.348, 6.757, 22.455], [7.26, 1.463, 18.353], [2.35, 8.224, 21.062], [7.598, 9.344, 21.358], [2.35, 6.754, 22.452], [4.005, 9.502, 19.165], [0.596, 5.461, 22.821], [0.599, 4.09, 21.353], [9.313, 5.2, 18.681], [7.594, 5.464, 22.828], [2.278, 8.8, 18.241], [1.432, 6.983, 18.076], [7.6, 2.656, 22.882], [2.918, 9.48, 13.808], [5.85, 2.976, 21.067], [3.343, 8.603, 16.501], [7.6, 7.905, 22.882], [4.099, 7.902, 22.881], [7.598, 4.094, 21.356], [0.536, 9.264, 19.315], [5.257, 6.116, 13.768], [5.846, 10.422, 18.696], [6.642, 6.882, 15.746], [2.349, 2.974, 21.061], [4.097, 2.653, 22.88], [4.915, 7.245, 16.737], [7.594, 0.215, 22.831], [9.337, 0.255, 20.871], [0.013, 1.858, 15.768], [4.08, 5.706, 15.539], [0.602, 2.652, 22.88], [2.345, 0.25, 20.87], [2.403, 5.435, 18.702], [4.051, 6.765, 18.6], [6.66, 4.709, 14.273], [8.629, 2.038, 16.768], [4.722, 1.611, 18.359], [5.993, 5.409, 17.755], [8.283, 1.859, 14.788], [0.6, 9.34, 21.354], [9.348, 8.229, 21.067], [5.844, 0.254, 20.87], [0.596, 0.212, 22.823], [4.099, 4.092, 21.354], [2.346, 5.5, 20.869], [7.629, 9.509, 19.294], [1.287, 10.37, 17.326], [5.85, 6.754, 22.455], [5.843, 5.503, 20.869], [7.482, 5.086, 16.161], [8.765, 10.168, 16.894], [6.107, 8.957, 17.173], [4.1, 0.211, 22.826], [0.648, 4.417, 19.196], [5.85, 8.227, 21.067], [4.253, 4.274, 19.271], [9.337, 5.504, 20.87], [6.0, 3.16, 18.38], [9.468, 10.413, 18.785], [9.349, 2.978, 21.067], [2.349, 1.505, 22.453], [0.342, 5.958, 14.25], [4.099, 5.46, 22.825], [8.939, 5.765, 14.796], [7.691, 4.141, 19.274], [9.988, 1.705, 18.366], [10.376, 1.767, 12.97], [2.624, 4.197, 17.124], [7.936, 5.492, 13.478], [4.009, 0.003, 13.122], [1.769, 4.691, 14.684], [5.155, 5.672, 19.098], [3.755, 1.763, 15.01], [6.316, 2.358, 13.537], [9.743, 1.745, 14.315], [6.497, 9.296, 12.443], [4.06, 3.261, 14.937], [2.251, 1.969, 18.511], [6.769, 3.188, 16.556], [9.131, 4.098, 17.033], [2.579, 1.403, 15.887], [3.681, 8.82, 14.983]]}, "run_times": ["melt and quench of 2 cells with the learned potential PET-MAD, 64 runs (160 atoms): 2,404 to 5,234 s each on 4 vCPUs (AMD EPYC, Intel Xeon).", "r²SCAN relaxation, 128 runs (160 atoms): 104 to 851 s each on 16 vCPUs (AMD EPYC, Intel Xeon).", "HSE06 single point, 4 runs (160 atoms): 372 to 573 s each on 16 vCPUs (AMD EPYC, Intel Xeon)."]}